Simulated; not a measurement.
{"formula": "Ca2GaGeP", "space_group": "P2_1/m", "property": "spin–orbit splittings at the band edges", "method": {"name": "r²SCAN with spin–orbit coupling", "program": "dft", "known_error": "In our tests on 11 semiconductors with no atom heavier than tellurium, r²SCAN's split-off energies were typically 5% under the measured ones (in Carrier and Wei, arXiv:cond-mat/0403409), while its gaps are usually too narrow, and its spin splittings have had only one test against measurement (Sakano et al., arXiv:1205.3005)."}, "notes": ["The bands, and so the gap, were made self-consistent with spin–orbit coupling, with no atom moved.", "The crystal has an inversion, which with time reversal keeps every level twofold, so no band's spins are split.", "Coordinates of k are in the reciprocal axes of the conventional cell."], "caution": "The crystal's structure or ground state is in some doubt; see the notes after the results.", "structure": {"cell": {"a": 7.187, "b": 4.098, "c": 8.721, "beta": 106.81}, "sites": [["Ca", "2e", 0.1724, 0.25, 0.3989], ["Ca", "2e", 0.229, 0.25, 0.969], ["Ga", "2e", 0.4988, 0.25, 0.7282], ["Ge", "2e", 0.6996, 0.25, 0.3042], ["P", "2e", 0.8285, 0.25, 0.8225]], "relaxed_in": "r²SCAN+rVV10", "starting_structure": "a calculated one from the Alexandria database"}, "values": {"r²SCAN_gap_without_the_coupling_eV": 0.08, "r²SCAN_gap_with_the_coupling_eV": 0.08, "valence_top_at": "Γ", "conduction_bottom_at": "near k = (0.28, 0.47, −0.18)", "valence_spin_splitting_meV": 0, "valence_spin_splitting_coefficient_α_eV_Å": 0, "conduction_spin_splitting_meV": 0, "conduction_spin_splitting_coefficient_α_eV_Å": 0}, "ground_state": {"method": "r²SCAN+rVV10", "program": "dft", "energy_above_hull_meV_per_atom": 70, "magnetic_order": "none"}, "notes_on_the_results": {"notes": ["Without the coupling, neither edge is a threefold level that lies clear of the other bands, so no split-off energy is given.", "The remaining notes are on the crystal's structure and ground state.", "In r²SCAN+rVV10, a gap as narrow as this crystal's is often half the real one, or less."]}, "run_times": {"this_property": ["r²SCAN single point, 2 runs (10 atoms): 7 s (36 k-points) and 16 s (168 k-points) on 4 vCPUs (AMD EPYC).", "r²SCAN single point with band energies (10 atoms, 96 k-points, bands at 155 k-points): 10 s on 16 vCPUs (AMD EPYC).", "r²SCAN single point with band energies, 3 runs (10 atoms, 96 k-points): from 14 s (bands at 21 k-points) to 14 s (bands at 15 k-points) on 4 vCPUs (AMD EPYC), summing to 42 s.", "r²SCAN+SOC single point with band energies (10 atoms, 60 k-points, with a search for the band edges over many further k-points): 14 s on 16 vCPUs (AMD EPYC).", "Together these used 11 vCPU-minutes."]}}